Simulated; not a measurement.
{"material": "amorphous Zr₃₅La₁₃Te₅₂ oxide", "family": "optical oxide films and glasses", "design": {"base": "Te", "second": "Zr", "second_percent": 35, "third": "La", "third_percent": 13, "fourth": null, "fourth_percent": 0}, "nominal_atomic_percent": {"La": 4.43, "O": 65.93, "Te": 17.72, "Zr": 11.93}, "method": "One cell of this glass, which learned potentials quenched from the melt and DFT then relaxed. One cell's values scatter about the glass's. Springs kept the hot anions from pairing. So fast a quench leaves more disorder than a real glass has, and the composition may really crystallise or unmix. VASP then calculated the cells in r²SCAN+rVV10 at one k-point, without spin. A cell counts as relaxed if no force is over 0.15 eV/Å. A learned potential proposes how the ions follow a strain or a field, and directions in which it slides are pinned. That can leave one cell's modulus a fifth too high. The moduli are Voigt's averages, an upper bound. Neighbours are counted within 1.32 times the cation's usual distance to its three nearest anions, and their means are over the cations. The mean bond length averages each kind of bond's median. The formation energy is from the elements' crystals and molecules, whose runs had their own cutoff and k-meshes, with no correction. The electrons' responses are plain r²SCAN's. The spectrum is of independent electrons on a finer mesh, with the empty bands raised by HSE06's shift. Tauc's line is fitted where α is 30,000 to 200,000 per cm, and no gap is given where it ends well below the cells' lowest transitions. The index is at 633 nm, from ε∞ in a finite field, with that spectrum's dispersion.", "check_against_measurements": {"summary": "Against measurements on dense films and bulk glasses of oxides and oxynitrides, this method's mean error, and its root-mean-square error in a change, were: density 1% low and 5% (45 cases); Young's modulus 18% low and 21% (29 cases); index 1% high and 3% (34 cases); dielectric constant κ 3% low and 37% (76 cases); Tauc gap 13% low and 23% (31 cases, and 1 with no value). Over amorphous materials of all sorts, they were 1% high and 2% for 50 bond lengths, and 1% high and 13% for 53 coordination numbers. No formation energy or thermal conductivity was compared.", "properties": {"density": {"bar": "met", "least_change_taken_as_resolved": "12%"}, "Young's modulus": {"bar": "missed, with an error in a change of 21% (23% among films), against a bar of 11% and 64% for predicting no change", "least_change_taken_as_resolved": "26%"}, "refractive index": {"bar": "missed, with an error in a change of 4.1% among films, against a bar of 3.5% and 19% for predicting no change", "least_change_taken_as_resolved": "7%"}, "dielectric constant κ": {"bar": "missed, with an error in a change of 37% (45% among films), against a bar of 15% and 90% for predicting no change", "least_change_taken_as_resolved": "57%"}, "Tauc gap": {"bar": "missed, with an error in a change of 23%, against a bar of 9% and 39% for predicting no change", "least_change_taken_as_resolved": "26%"}, "mean bond length": {"bar": "missed, with an error in a change of 2.7% among films, against a bar of 2% and 22% for predicting no change", "least_change_taken_as_resolved": "4%"}, "mean coordination number": {"bar": "missed, with an error in a change of 13% (15% among films), against a bar of 10% and 69% for predicting no change", "least_change_taken_as_resolved": "17%"}}}, "known_limit": "In the comparison with measurements, five of nine films with much La or Zr had a calculated κ of 1.6 to 1.8 times the measured one, though two of LaLuO₃ had a third too little. So a rise in κ that comes from adding either may not be real.", "atoms_in_the_cell": {"La": 4, "O": 66, "Te": 18, "Zr": 12}, "density_g_per_cm3": 5.275, "youngs_modulus_gpa": 50.404, "mean_coordination": 5.0, "mean_bond_length_angstrom": 2.107, "formation_energy_ev_per_atom": -2.282, "static_dielectric_constant": 15.732, "refractive_index": 2.058, "tauc_gap_ev": 3.93, "bulk_modulus_gpa": 34.662, "shear_modulus_gpa": 20.039, "electronic_dielectric_constant": 4.042, "hse06_gap_between_levels_at_gamma_ev": 3.967, "failures": [], "structure_from_the_learned_potential": {"cubic_cell_side_angstrom": 11.674, "positions_angstrom": {"La": [[11.608, 9.375, 10.469], [7.135, 10.323, 8.453], [8.907, 4.806, 6.121], [6.636, 7.896, 11.172]], "O": [[8.451, 0.606, 7.573], [4.711, 9.946, 7.611], [10.664, 4.531, 0.397], [5.144, 9.386, 10.074], [8.518, 8.007, 0.863], [1.639, 6.117, 4.946], [9.624, 9.185, 9.007], [5.588, 4.117, 6.052], [10.675, 1.695, 1.083], [4.649, 9.988, 1.091], [8.393, 6.339, 10.364], [10.747, 5.7, 5.314], [2.535, 5.791, 11.328], [2.322, 0.9, 1.19], [8.763, 8.609, 3.873], [2.837, 7.347, 8.544], [6.291, 0.969, 0.524], [7.328, 8.036, 8.858], [3.362, 0.363, 6.254], [1.148, 1.929, 5.978], [5.249, 5.987, 10.218], [5.912, 2.318, 4.073], [3.423, 1.25, 3.78], [7.449, 9.694, 6.121], [2.327, 8.643, 10.983], [1.2, 5.136, 7.61], [2.68, 8.161, 3.028], [8.334, 1.676, 10.899], [8.022, 6.906, 5.92], [5.809, 4.971, 2.81], [2.496, 3.67, 9.483], [11.115, 7.959, 0.77], [2.071, 1.258, 8.46], [4.296, 2.926, 1.768], [11.606, 8.004, 3.474], [7.627, 3.249, 7.834], [1.787, 5.378, 2.563], [8.208, 1.209, 2.387], [11.113, 3.801, 3.054], [0.708, 1.041, 3.254], [6.163, 0.608, 9.47], [7.284, 10.444, 11.097], [9.809, 6.376, 2.52], [8.184, 10.359, 2.165], [0.207, 11.193, 5.546], [9.319, 11.606, 4.647], [8.242, 4.481, 3.853], [4.321, 1.693, 10.847], [7.913, 5.347, 1.07], [3.303, 3.858, 4.351], [2.478, 9.592, 6.102], [3.351, 3.286, 7.041], [10.2, 10.638, 0.429], [5.783, 1.227, 6.535], [1.444, 9.957, 8.565], [1.647, 3.077, 0.15], [0.154, 2.755, 9.496], [11.213, 0.398, 8.061], [1.574, 9.964, 1.614], [3.274, 11.139, 10.261], [4.564, 7.058, 0.941], [10.593, 3.01, 7.247], [11.154, 10.424, 2.799], [10.766, 7.05, 10.05], [0.744, 0.058, 11.012], [3.637, 6.065, 6.433]], "Te": [[10.216, 1.84, 8.728], [4.169, 10.352, 5.866], [6.398, 2.102, 10.596], [7.777, 11.514, 3.633], [9.902, 3.318, 1.679], [11.349, 1.184, 4.857], [4.363, 5.373, 0.036], [1.202, 4.473, 10.662], [9.16, 7.316, 8.864], [3.148, 5.702, 3.826], [6.098, 3.124, 2.398], [2.517, 2.302, 2.482], [8.889, 8.574, 5.725], [7.736, 5.997, 2.836], [1.835, 6.803, 7.009], [4.569, 4.71, 7.482], [1.185, 9.455, 3.482], [7.551, 1.891, 6.537]], "Zr": [[1.399, 11.435, 7.241], [8.423, 0.023, 0.464], [11.549, 5.835, 3.585], [3.208, 8.686, 1.107], [9.797, 6.466, 0.226], [1.29, 3.068, 7.71], [2.337, 1.358, 10.533], [4.244, 2.247, 5.357], [9.89, 8.898, 2.128], [5.069, 11.187, 11.188], [3.259, 9.234, 9.282], [0.267, 0.08, 1.281]]}}, "structure_relaxed_by_dft": {"cubic_cell_side_angstrom": 11.634, "positions_angstrom": {"La": [[11.564, 9.338, 10.417], [7.096, 10.291, 8.415], [8.867, 4.821, 6.141], [6.618, 7.862, 11.143]], "O": [[8.418, 0.622, 7.584], [4.706, 9.907, 7.563], [10.605, 4.497, 0.395], [5.158, 9.366, 10.01], [8.495, 7.987, 0.849], [1.64, 6.097, 4.936], [9.633, 9.111, 8.895], [5.567, 4.116, 6.05], [10.603, 1.682, 1.042], [4.636, 9.922, 1.078], [8.364, 6.302, 10.332], [10.727, 5.653, 5.304], [2.54, 5.758, 11.277], [2.327, 0.894, 1.192], [8.725, 8.595, 3.865], [2.809, 7.316, 8.5], [6.258, 0.97, 0.543], [7.332, 8.005, 8.83], [3.365, 0.341, 6.227], [1.139, 1.941, 5.916], [5.224, 5.97, 10.198], [5.898, 2.301, 4.073], [3.384, 1.243, 3.77], [7.413, 9.68, 6.083], [2.33, 8.612, 10.936], [1.18, 5.13, 7.592], [2.674, 8.144, 3.052], [8.278, 1.711, 10.884], [8.034, 6.936, 5.916], [5.777, 4.942, 2.821], [2.488, 3.658, 9.439], [11.093, 7.917, 0.772], [2.073, 1.253, 8.4], [4.289, 2.906, 1.782], [11.564, 7.973, 3.458], [7.591, 3.234, 7.816], [1.808, 5.369, 2.561], [8.181, 1.215, 2.41], [11.074, 3.78, 3.012], [0.668, 1.052, 3.232], [6.138, 0.631, 9.44], [7.274, 10.419, 11.052], [9.751, 6.362, 2.521], [8.155, 10.338, 2.152], [0.209, 11.175, 5.505], [9.285, 11.544, 4.625], [8.201, 4.489, 3.88], [4.303, 1.702, 10.822], [7.854, 5.335, 1.086], [3.294, 3.848, 4.336], [2.497, 9.529, 6.08], [3.326, 3.28, 7.003], [10.167, 10.608, 0.404], [5.776, 1.209, 6.518], [1.45, 9.908, 8.514], [1.645, 3.081, 0.147], [0.166, 2.722, 9.465], [11.175, 0.39, 8.019], [1.574, 9.929, 1.626], [3.275, 11.104, 10.205], [4.545, 6.998, 0.959], [10.538, 2.99, 7.252], [11.115, 10.389, 2.783], [10.733, 7.005, 10.011], [0.749, 0.059, 10.966], [3.604, 6.044, 6.413]], "Te": [[10.188, 1.807, 8.726], [4.169, 10.303, 5.825], [6.349, 2.11, 10.572], [7.741, 11.468, 3.624], [9.848, 3.294, 1.664], [11.293, 1.199, 4.832], [4.354, 5.333, 0.042], [1.204, 4.463, 10.617], [9.14, 7.252, 8.826], [3.159, 5.685, 3.833], [6.086, 3.109, 2.403], [2.511, 2.301, 2.464], [8.881, 8.604, 5.705], [7.688, 5.988, 2.846], [1.798, 6.791, 6.979], [4.53, 4.697, 7.46], [1.177, 9.419, 3.484], [7.532, 1.885, 6.523]], "Zr": [[1.396, 11.386, 7.198], [8.404, 0.05, 0.468], [11.52, 5.805, 3.571], [3.185, 8.631, 1.112], [9.769, 6.433, 0.224], [1.269, 3.067, 7.662], [2.324, 1.355, 10.477], [4.233, 2.22, 5.344], [9.851, 8.868, 2.122], [5.058, 11.149, 11.162], [3.27, 9.196, 9.234], [0.261, 0.08, 1.283]]}}, "run_times": ["melt and quench on the learned potential PET-MAD-S 1.6 (with VASP's single points, to correct its pressure), 6 runs (100 to 102 atoms): 8,933 to 12,044 s each on 4 vCPUs (AMD EPYC).", "r²SCAN+rVV10 relaxation in VASP, 6 runs (100 to 102 atoms): 805 to 3,551 s each on 16 vCPUs (AMD EPYC, Intel Xeon).", "r²SCAN response to a field in VASP, 4 runs (100 to 102 atoms): 2,483 to 4,905 s each on 16 vCPUs (AMD EPYC).", "r²SCAN+rVV10 force constants in VASP, 4 runs (100 to 102 atoms): 593 to 1,032 s each on 16 vCPUs (AMD EPYC, Intel Xeon).", "r²SCAN+rVV10 elastic constants in VASP, 6 runs (100 to 102 atoms): 887 to 2,652 s each on 16 vCPUs (AMD EPYC, Intel Xeon).", "HSE06 levels in VASP, 4 runs (100 to 102 atoms): 244 to 577 s each on 16 vCPUs (AMD EPYC, Intel Xeon).", "r²SCAN optical spectrum in VASP, 4 runs (100 to 102 atoms): 713 to 2,028 s each on 16 vCPUs (AMD EPYC, Intel Xeon)."]}